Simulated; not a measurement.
{"formula": "Sr2CaBr6", "space_group": "P4_2/mnm", "property": "Bader charges", "method": {"name": "r²SCAN+rVV10, with Bader's analysis of the density", "program": "our DFT code", "known_error": "In our tests on over 100 crystals, our DFT code's and VASP's mean charges of an element differed by 0.01 e in the median, and by about 0.3 e at most, in perchlorates, where our DFT code's match a calculation with all the electrons."}, "notes": ["A Bader charge is not an oxidation state: in a salt it's usually smaller, and in an alloy it also counts how the atoms share the space.", "Our own script averages the atoms' charges, and gives any maximum of the density on a bond between two like atoms of a non-metal or metalloid to those atoms.", "The remaining notes are on the crystal's structure and ground state.", "The gap of a halide in r²SCAN+rVV10 is typically 25 to 35% too narrow, by our tests."], "values": {"mean_charges_e": {"Sr": 1.6, "Ca": 1.58, "Br": -0.8}, "mean_basin_volumes_Å3": {"Sr": 19.7, "Ca": 13.9, "Br": 45.1}}, "structure": {"cell": {"a": 6.959, "c": 13.6}, "sites": [["Sr", "4e", 0, 0, 0.3334], ["Ca", "2a", 0, 0, 0], ["Br", "4f", 0.2943, 0.2943, 0], ["Br", "8j", 0.3064, 0.3064, 0.3404]], "relaxed_in": "r²SCAN+rVV10", "starting_structure": "a calculated one from the Alexandria database"}, "ground_state": {"method": "r²SCAN+rVV10", "program": "our DFT code", "energy_above_hull_meV_per_atom": 46, "magnetic_order": "none"}, "run_times": {"this_property": ["Our DFT code, r²SCAN+rVV10 single point with Bader charges (18 atoms, 64 k-points): 32 s on 4 vCPUs (Intel Xeon)."]}}